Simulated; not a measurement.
{"formula": "RbMnCl3", "space_group": "Pm-3m", "property": "band gap", "method": {"name": "HSE06, without phonons or spin–orbit coupling", "program": "dft", "known_error": "We have no test on such salts of divalent manganese, and in our tests on ten ionic halides without moments, to which it gave 4 to 6 eV, HSE06 was 1.1 to 2.6 eV narrower than the measured band gap."}, "notes": ["Whether the gap is direct is judged in the zone of the magnetic cell, which is twice as large as the crystal's primitive cell and folds its bands.", "Excitations within a partly filled d shell can absorb light far below this gap.", "The remaining notes are on the crystal's structure and ground state.", "r²SCAN+U can choose the wrong magnetic order, or give one to a crystal that really has none."], "values": {"band_gap_eV": 5.36, "gap_type": "indirect", "least_direct_gap_eV": 5.54, "sizes_of_the_largest_moments_within_atomic_spheres_μB": {"Mn": 4.48}}, "measured": ["Measured on RbMnCl3 (phase not stated): ordered moment 4.2 μB (for Mn, 4.2 K, from (102) magnetic line, neutron diffraction).", "Measured on RbMnCl3 (phase not stated): ordered moment 3.9 μB (for Mn, 4.2 K, from (100)+(003)+(101) magnetic lines, neutron diffraction)."], "structure": {"cell": {"a": 5.071}, "sites": [["Rb", "1a", 0, 0, 0], ["Mn", "1b", 0.5, 0.5, 0.5], ["Cl", "3c", 0, 0.5, 0.5]], "relaxed_in": "r²SCAN+U (U = 1.7 eV on Mn)", "starting_structure": "a calculated one from the Materials Cloud three-dimensional crystals database, as copied in the data set Massive Atomic Diversity"}, "ground_state": {"method": "r²SCAN+U", "program": "dft", "energy_above_hull_meV_per_atom": 0, "band_gap_eV": 4.68, "magnetic_order": "antiferromagnetic"}, "run_times": {"this_property": ["HSE06 single point with band energies (10 atoms, 3×3×3 k-mesh, bands at 3 k-points, spin-polarised): 17 s on 16 vCPUs (AMD EPYC)."]}}